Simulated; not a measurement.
{"formula": "Co(O2)F2", "space_group": "P2/c", "property": "dielectric response", "method": {"name": "r²SCAN+U+rVV10 (U = 2.3 eV on Co) finite displacements for the vibrations and the Born charges, by forces and Berry phases, and HSE06 perturbation theory for the electronic permittivity, at 0 K, in its magnetic order and averaged over that order's domains", "program": "dft", "known_error": "In our tests of this method on magnetic insulators in which HSE06 gave a value, most of them with a U, the electronic permittivity was typically 5% from the measured one (12 crystals, whose mean errors reached 10%), and the static one typically 7% (15, many measured at room temperature, whose mean errors reached 21%), but no tested crystal was made of layers or chains."}, "notes": ["Perturbation theory here doesn't take r²SCAN with spin, so the electronic permittivity is HSE06's, on the same structure.", "The indices and the reflectance, at normal incidence, hold well below the gap and above the vibrations, and the polarisability is by Clausius and Mossotti's relation. A single permittivity is a mean over directions, and the single index and the reflectance follow from the mean electronic permittivity. The principal indices are listed lowest first, and the birefringence is their spread.", "Tensors have x along a and y in the plane of a and b, and a Born tensor is that of the atom at its site's listed position, with a row for each direction of the field.", "The listed frequencies are harmonic, at Γ and transverse, with each degenerate set given once. Stability away from Γ wasn't calculated.", "The remaining notes are on the crystal's structure and ground state.", "A non-collinear magnetic order, of which none was calculated, may be lower.", "In our tests on oxides, the gap in r²SCAN with a U missed measured ones by 0.5 eV on average, and was about as often too wide as too narrow.", "r²SCAN+U+rVV10 can choose the wrong magnetic order, or give one to a crystal that really has none."], "caution": "The crystal's structure or ground state is in some doubt; see the notes after the results.", "values": {"static_permittivity": 3.19, "electronic_permittivity": 2.07, "ionic_permittivity": 1.12, "refractive_index": 1.44, "principal_refractive_indices": [1.43, 1.443, 1.445], "birefringence": 0.015, "reflectance_below_the_gap": 0.032, "electronic_polarisability_Å3_per_formula_unit": 4.27, "static_permittivity_tensor": [[2.63, 0, -0.01], [0, 3.45, 0], [-0.01, 0, 3.49]], "electronic_permittivity_tensor": [[2.04, 0, 0], [0, 2.08, 0], [0, 0, 2.09]], "born_charges_e": [{"site": "Co", "mean": 2.11, "tensor": [[1.57, 0, -0.01], [0, 2.38, 0], [-0.01, 0, 2.39]]}, {"site": "O", "mean": 0.0, "tensor": [[-0.02, -0.01, 0], [-0.14, 0, 0], [0, 0, 0.01]]}, {"site": "F", "mean": -1.05, "tensor": [[-0.77, 0, 0], [0, -1.2, -0.01], [0, 0, -1.2]]}], "infrared_active_frequencies_cm-1": [33, 38, 85, 101, 118, 247, 278, 358, 361, 372, 423, 1586], "permittivity_that_each_adds": [0.0, 0.0, 0.01, 0.0, 0.0, 0.0, 0.0, 0.47, 0.46, 0.18, 0.0, 0.0], "other_optical_frequencies_cm-1": [57, 70, 85, 95, 103, 112, 166, 240, 299, 302, 348, 374, 388, 402, 1614], "highest_polar_longitudinal_frequency_cm-1": 1586}, "structure": {"cell": {"a": 7.943, "b": 3.14, "c": 5.45, "beta": 90.67}, "sites": [["Co", "2e", 0, 0.2494, 0.25], ["O", "4g", 0.4241, 0.3078, 0.2481], ["F", "4g", 0.1192, 0.25, 0.9187]], "relaxed_in": "r²SCAN+U+rVV10 (U = 2.3 eV on Co)", "starting_structure": "a calculated one from the Alexandria database"}, "ground_state": {"method": "r²SCAN+U+rVV10", "program": "dft", "energy_above_hull_meV_per_atom": 8, "magnetic_order": "antiferromagnetic"}, "notes_on_the_results": {"notes": ["Light that passes straight through the layers has indices of 1.443 and 1.445, which differ by 0.002.", "For a field straight across the layers the static permittivity is 2.63. Of the 1.12 that the ions add to the mean permittivity, 0.47 comes from the vibration at 358 cm⁻¹ (kinetic energy 61% F and 39% Co), 0.46 from that at 361 cm⁻¹ (61% F and 39% Co) and 0.18 from that at 372 cm⁻¹ (63% F and 37% Co). The polar vibrations' mean frequency, weighted by what each adds and taken over inverse squares, is 361 cm⁻¹. That leaves out those under 358 cm⁻¹, which together add only 0.01.", "The lowest optical vibration's kinetic energy is 75% O and 15% Co, and the highest one's 100% O.", "The structure's symmetry forbids piezoelectricity.", "For comparison, the crystal was relaxed again and calculated wholly in PBEsol, with a U of 3.32 eV on Co, without dispersion forces. Its volume there is 22.2% larger, and its space group is P-1. Its gap on the k-mesh is then 1.74 eV. That gives a mean electronic permittivity of 2.18 and no firm static one, with the lowest vibration at 2 cm⁻¹. That relaxation, and any run in PBEsol with phonons or Berry phases, count in this record's times, but not in its values.", "The remaining notes are on the crystal's structure and ground state.", "The crystal's relaxation began in space group P-1 with 5 atoms in the primitive cell, and didn't keep that symmetry.", "The crystal holds O₂ or O₃ units that are hardly reduced. They gain from oxygen's fitted energy without having reacted, so it looks more stable than it is."]}, "run_times": {"this_property": ["r²SCAN+U+rVV10 finite-difference Γ-point phonons with their ground state (20 atoms, 60 k-points, spin-polarised): 4.3 min on 16 vCPUs (AMD EPYC).", "r²SCAN+U+rVV10 single point with Berry-phase polarisation, 31 runs (20 atoms, 120 k-points, spin-polarised): 9 to 95 s each on 16 vCPUs, summing to 21 min.", "HSE06 single point (20 atoms, 18 k-points, spin-polarised): 13 min on 16 vCPUs (Intel Xeon).", "HSE06 DFPT permittivity and Born charges with their ground state (20 atoms, 18 k-points, further k-points of its own for the field's response, spin-polarised): 16 min on 32 vCPUs (Intel Xeon).", "PBEsol+U single point, 4 runs (20 atoms, spin-polarised): from 14 s (18 k-points, light settings) to 23 s (36 k-points) on 4 vCPUs (Intel Xeon), summing to 72 s.", "PBEsol+U search for the lowest filling of the orbitals, 2 runs (20 atoms, 12 k-points, spin-polarised, light settings): 30 to 52 s each on 4 vCPUs (Intel Xeon).", "PBEsol+U relaxation, unconverged (20 atoms, 36 k-points, spin-polarised, 30 steps): 58 s on 16 vCPUs (AMD EPYC).", "PBEsol+U relaxation, 2 runs (20 atoms, spin-polarised, 2 steps): 11 s (32 k-points) and 21 s (140 k-points) on 16 vCPUs.", "PBEsol+U single point with band energies, 2 runs (20 atoms, 140 k-points, spin-polarised): 25 s (bands at 107 k-points) and 31 s (bands at 61 k-points) on 16 vCPUs.", "PBEsol+U DFPT Γ-point phonons, permittivity and Born charges with their ground state (20 atoms, 60 k-points, further k-points of its own for the field's response, spin-polarised): 3.7 min on 16 vCPUs (AMD EPYC).", "Together these used 21 vCPU-hours."]}}